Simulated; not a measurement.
{"formula": "RuSe", "space_group": "P4/nmm", "property": "plasma frequency and Fermi velocity", "method": {"name": "r²SCAN+rVV10", "program": "The DFT code and BoltzTraP2 26.3.1", "known_error": "In our tests on 28 metals, its plasma frequencies missed the measured ones by 13% in the median and were mostly too high, most of all in the magnets Fe and FeSn, at 1.7 and 2.6 times the measured."}, "notes": ["BoltzTraP2 interpolated the bands from 245 irreducible k-points. The sums over the Fermi surface are at 300 K, without spin–orbit coupling. The plasma frequency is Drude's, unscreened. All electrons are taken to have one mean free path λ, which isn't calculated. Correlations that make electrons heavier are left out."], "values": {"plasma_frequency_eV": 3.46, "rms_fermi_velocity_1e5_m_per_s": 4.89, "resistivity_times_mean_free_path_1e-16_ohm_m2": 21.2, "lowest_plasma_frequency_eV": 1.38, "highest_plasma_frequency_eV": 4.12, "resistivity_times_mean_free_path_along_best_axis_1e-16_ohm_m2": 14.9, "resistivity_times_mean_free_path_along_worst_axis_1e-16_ohm_m2": 144}, "structure": {"origin_choice": 2, "cell": {"a": 3.952, "c": 5.248}, "sites": [["Ru", "2a", 0.75, 0.25, 0], ["Se", "2c", 0.25, 0.25, 0.2614]], "relaxed_in": "r²SCAN+rVV10", "starting_structure": "a calculated one from the Alexandria database"}, "ground_state": {"method": "r²SCAN+rVV10", "program": "dft", "energy_above_hull_meV_per_atom": 177, "magnetic_order": "none"}, "notes_on_the_results": {"notes": ["The plasma frequency is 4.12 eV in the ab plane and 1.38 along c, with a root mean square of 3.46. On their own k-mesh, these sums have 0.39 states per eV and atom at the Fermi level.", "The resistivity times λ is 14.9 × 10⁻¹⁶ Ω m² in the ab plane and 144 along c, with a harmonic mean of 21.2."]}, "run_times": {"this_property": ["r²SCAN+rVV10 single point with band energies, 3 runs (4 atoms, 490 k-points): from 10 s (bands at 245 k-points) to 16 s (bands at 320 k-points) on 4 vCPUs (Intel Xeon), summing to 39 s.", "BoltzTraP2, band interpolation and Boltzmann transport, 2 runs (4 atoms, 5 bands): 4 s (100 irreducible k-points) and 4 s (245 irreducible k-points) on 4 vCPUs (Intel Xeon).", "Together these used 3.1 vCPU-minutes."]}}